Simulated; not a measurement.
{"formula": "Bi2GeO5", "space_group": "Cm", "property": "lattice thermal conductivity", "of": {"temperature_K": 600}, "method": {"name": "the phonons' Boltzmann equation by relaxation times, with three-phonon and isotope scattering, and wave-like tunnelling between branches, on forces from r²SCAN", "program": "The DFT code and phono3py 4.13, with our own scripts for the force constants", "known_error": "In our tests near 300 K, some in PBEsol, crystals that were too anharmonic for this method or had imaginary modes came out at 0.3 to 4 times the measured value."}, "notes": ["The crystal is taken as perfectly ordered, and any mixing of its elements on one kind of site, as in a solid solution, would usually lower the conductivity, and greatly if their masses differ widely.", "Wavevectors q are in the reciprocal axes of the conventional cell.", "The vibrations are calculated without spin–orbit coupling, which can shift them with such heavy atoms.", "The remaining notes are on the crystal's structure and ground state.", "With spin–orbit coupling a gap in r²SCAN is usually too narrow, so it needn't be nearer the real one than the gap without."], "caution": "Some of these results are doubtful; see the notes after them.", "values": {"conductivity_W_per_m_K": null}, "structure": {"cell": {"a": 7.539, "b": 8.147, "c": 5.646, "beta": 131.39}, "sites": [["Bi", "4b", 0, 0.229, 0], ["Ge", "2a", 0.0919, 0, 0.614], ["O", "2a", 0.4076, 0, 0.8607], ["O", "2a", 0.9104, 0, 0.7181], ["O", "2a", 0.9328, 0, 0.2095], ["O", "4b", 0.1249, 0.233, 0.7007]], "relaxed_in": "r²SCAN", "starting_structure": "a calculated one from the Alexandria database"}, "ground_state": {"method": "r²SCAN", "program": "dft", "energy_above_hull_meV_per_atom": 117, "magnetic_order": "none"}, "notes_on_the_results": {"notes": ["The conductivity isn't settled, since the fitted force constants give imaginary phonons, among them a long sound wave of 5i cm⁻¹ at q = (0, 0, 1/11) (in the Brillouin zone of Cm), moving the atoms mostly along b, with 74% of its kinetic energy on Bi, 14% on O and 12% on Ge, which may be the fit's error or a real instability.", "With the imaginary modes simply left out, phono3py gives 1.0 W/(m K) at 600 K, as a mean over directions, with principal values from 0.67 to 1.3. That is by relaxation times and tunnelling, and without four-phonon scattering. It may be far off, and counts as no value. In our test in DFT, five real crystals with modes of up to 110i cm⁻¹ came out at 0.3 to 1.9 times their measured conductivities.", "In its harmonic spectrum, by frozen waves, a mode at Γ or on the zone's boundary is too soft, beside the calculation's noise, to be sure of its frequency or that it's real.", "The remaining notes are on the crystal's structure and ground state.", "Another structure of this formula, one from the Materials Project in space group Cmc2_1, lies 109 meV per atom below the crystal.", "Without spin–orbit coupling, a wide gap in r²SCAN of an oxide of Bi is typically within about 10% of the measured edge of absorption."]}, "run_times": {"this_property": ["Drawing of randomly displaced supercells: 1 s on 4 vCPUs (Intel Xeon).", "r²SCAN single point, 180 runs: from 7 s (24 atoms, 9 k-points) to 31 s (40 atoms, 9 k-points) on 4 vCPUs, summing to 54 min.", "r²SCAN single point, 2 runs (40 atoms, 12 k-points): 7 to 9 s each on 16 vCPUs (AMD EPYC).", "r²SCAN DFPT permittivity and Born charges with their ground state (8 atoms, 5×5×5 k-mesh, further k-points of its own for the field's response): 9 s on 16 vCPUs (AMD EPYC).", "phono3py, harmonic phonons, after a fit of force constants to given forces (8 atoms, 1,386 q-points): 63 s on 16 vCPUs (Intel Xeon).", "phono3py, phonon Boltzmann transport by relaxation times with three-phonon scattering, after a fit of force constants to given forces (8 atoms, 1,386 q-points): 3.1 min on 16 vCPUs (Intel Xeon).", "Together these used 4.8 vCPU-hours."]}}